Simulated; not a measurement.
{"material": "amorphous LaTaO₄ on monolayer MoSe₂", "family": "amorphous insulators on monolayer channels", "design": {"channel": "MoSe2", "host": "La", "guest": "Ta", "share": 0.5, "nitrogen": 0}, "what": "one cell of amorphous LaTaO₄", "formula": "La16Ta16O64", "method": "Quenched from the melt with the learned potential PET-MAD, which also gave the vibrations, and relaxed with its cell in r²SCAN (our DFT code). The gap with vibrations is from one snapshot, so its difference from the gap at rest is noisy. A gap is at Γ. It passes over one filled level for every 20 anions, and up to as many empty ones that are spread over fewer than ten atoms. The optical permittivity is from r²SCAN in VASP.", "check_against_measurements": {"summary": "This method failed its check, against 20 barriers for holes by photoemission on MoS₂ and WS₂ of one or more layers. A change of insulator was 1.31 eV off (root mean square), where 0.5 was allowed and predicting no change gives 1.28. The values were 1.0 eV off, and the worst, one each of TiO₂ and ZnO, 2.5 eV. Three changes of channel on silica were 0.95 eV off, against 0.57. Six conduction edges by internal photoemission were from 0.4 eV too low to 1.4 eV too high. These figures are from before hydrogen was tethered to the anions in the melt. The channel's gap, which the barrier for electrons subtracts, is unchecked, as are the density, the permittivity and the bonds.", "properties": {}}, "caveats": ["By our own rule, a cell is partly crystallised if its cations' strongest Bragg peak is over half a perfect crystal's. Glassy ones have 0.15 to 0.4 of it, and some lie between.", "The hybrid's gaps of these glasses can miss those of real films by about 2 eV either way. Silica's is 9.9 eV against a measured 8.9 (Afanas'ev and Stesmans, 2000)."], "quench_ps": 14.4, "partly_crystallised": false, "density_g_cm3": 6.875, "optical_permittivity_zz": 4.022, "gap_ev": {"r2scan": 4.165, "hse06": 5.245, "dielectric_dependent_pbe0": 6.0, "dielectric_dependent_pbe0_with_vibrations": 5.61}, "cations": {"La": {"anions_around": 7.25, "median_bond_angstrom": 2.517}, "Ta": {"anions_around": 5.75, "median_bond_angstrom": 1.965}}, "largest_force_left_ev_angstrom": 0.021, "structure_from_learned_potential": {"lattice_angstrom": [[11.402, 0.0, 0.0], [0.0, 11.402, 0.0], [0.0, 0.0, 11.402]], "sites_fractional": [["O", 0.2701, 0.2712, 0.1247], ["Ta", 0.1832, 0.9722, 0.6284], ["O", 0.1152, 0.5033, 0.0638], ["O", 0.8102, 0.3912, 0.1581], ["Ta", 0.8907, 0.802, 0.0998], ["Ta", 0.5674, 0.2465, 0.2793], ["O", 0.1219, 0.2477, 0.4313], ["O", 0.9675, 0.8801, 0.2427], ["O", 0.8755, 0.9459, 0.8067], ["O", 0.7567, 0.6909, 0.4233], ["La", 0.01, 0.5738, 0.8874], ["O", 0.8866, 0.6636, 0.2044], ["Ta", 0.2164, 0.2296, 0.2943], ["O", 0.7487, 0.8471, 0.2051], ["Ta", 0.6431, 0.4822, 0.7674], ["La", 0.3742, 0.9734, 0.1559], ["La", 0.8999, 0.6028, 0.5629], ["O", 0.2086, 0.0707, 0.2681], ["La", 0.0462, 0.012, 0.926], ["O", 0.6545, 0.1311, 0.6535], ["O", 0.2901, 0.007, 0.5078], ["La", 0.0799, 0.5575, 0.2585], ["O", 0.5477, 0.4123, 0.305], ["O", 0.0561, 0.1773, 0.0347], ["O", 0.297, 0.5568, 0.3272], ["O", 0.5869, 0.2754, 0.1019], ["O", 0.8389, 0.214, 0.5217], ["O", 0.026, 0.7594, 0.0069], ["O", 0.7706, 0.2333, 0.9307], ["O", 0.0873, 0.3339, 0.2252], ["La", 0.7001, 0.0333, 0.1135], ["O", 0.3808, 0.8224, 0.9212], ["O", 0.1978, 0.8049, 0.5693], ["O", 0.199, 0.6719, 0.889], ["O", 0.7343, 0.8404, 0.652], ["O", 0.9737, 0.1775, 0.771], ["O", 0.9801, 0.7564, 0.4377], ["O", 0.5694, 0.2309, 0.4598], ["Ta", 0.2122, 0.7545, 0.0401], ["Ta", 0.1221, 0.3282, 0.0435], ["La", 0.844, 0.0206, 0.6072], ["La", 0.4231, 0.1322, 0.5925], ["O", 0.4473, 0.944, 0.7134], ["O", 0.7434, 0.4159, 0.455], ["O", 0.549, 0.6787, 0.227], ["Ta", 0.8432, 0.816, 0.3519], ["O", 0.1018, 0.6046, 0.6826], ["Ta", 0.2125, 0.7172, 0.716], ["Ta", 0.4763, 0.9462, 0.8781], ["O", 0.1613, 0.8798, 0.7744], ["O", 0.5379, 0.5839, 0.8283], ["O", 0.6082, 0.8198, 0.8391], ["O", 0.2217, 0.1138, 0.7082], ["O", 0.5825, 0.3468, 0.8827], ["O", 0.3458, 0.8362, 0.3223], ["Ta", 0.6961, 0.2955, 0.5501], ["La", 0.5404, 0.7457, 0.6398], ["O", 0.3207, 0.3181, 0.596], ["O", 0.6327, 0.0529, 0.8969], ["O", 0.7496, 0.3147, 0.7216], ["La", 0.5487, 0.7031, 0.0142], ["O", 0.705, 0.589, 0.6614], ["O", 0.774, 0.4682, 0.8863], ["O", 0.4736, 0.1848, 0.7855], ["O", 0.0453, 0.0037, 0.5511], ["O", 0.3895, 0.0644, 0.9626], ["La", 0.4174, 0.4426, 0.4722], ["O", 0.4764, 0.6513, 0.4499], ["O", 0.8808, 0.9632, 0.0432], ["O", 0.9719, 0.3731, 0.9538], ["O", 0.5475, 0.9124, 0.0561], ["O", 0.2004, 0.9155, 0.0442], ["O", 0.8914, 0.6959, 0.7675], ["Ta", 0.7068, 0.381, 0.0328], ["O", 0.5108, 0.0972, 0.2334], ["La", 0.1368, 0.2886, 0.6415], ["O", 0.6293, 0.5155, 0.072], ["Ta", 0.7844, 0.8122, 0.8088], ["O", 0.8012, 0.9519, 0.4258], ["O", 0.3566, 0.7071, 0.1153], ["O", 0.2111, 0.3332, 0.9026], ["O", 0.7227, 0.2003, 0.2793], ["Ta", 0.4027, 0.6845, 0.3028], ["La", 0.1384, 0.8807, 0.3609], ["Ta", 0.6354, 0.1916, 0.8093], ["La", 0.3957, 0.2706, 0.9588], ["O", 0.7803, 0.7491, 0.9779], ["La", 0.9128, 0.2976, 0.3428], ["O", 0.1537, 0.735, 0.1971], ["O", 0.3666, 0.265, 0.3488], ["O", 0.965, 0.4798, 0.4077], ["O", 0.9634, 0.4174, 0.7192], ["La", 0.7042, 0.5542, 0.2785], ["O", 0.3584, 0.6605, 0.6811], ["Ta", 0.8955, 0.3089, 0.8232], ["O", 0.57, 0.3939, 0.6349]]}, "structure_after_r2scan": {"lattice_angstrom": [[11.511, 0.26, -0.105], [0.26, 11.414, -0.11], [-0.105, -0.11, 11.298]], "sites_fractional": [["O", 0.2714, 0.2697, 0.1283], ["Ta", 0.1906, 0.9743, 0.6338], ["O", 0.1188, 0.5092, 0.0722], ["O", 0.8015, 0.3901, 0.1652], ["Ta", 0.8876, 0.801, 0.1012], ["Ta", 0.5632, 0.2474, 0.2792], ["O", 0.1148, 0.2388, 0.4292], ["O", 0.968, 0.8766, 0.2475], ["O", 0.879, 0.9413, 0.807], ["O", 0.7588, 0.6915, 0.4229], ["La", 0.0276, 0.566, 0.8813], ["O", 0.8859, 0.6656, 0.2106], ["Ta", 0.2148, 0.2266, 0.2959], ["O", 0.7492, 0.8516, 0.2052], ["Ta", 0.642, 0.4825, 0.7663], ["La", 0.372, 0.9718, 0.1473], ["La", 0.8986, 0.6042, 0.568], ["O", 0.211, 0.0677, 0.2642], ["La", 0.0433, 0.0096, 0.9298], ["O", 0.6606, 0.1327, 0.6517], ["O", 0.2898, 0.0064, 0.5083], ["La", 0.0754, 0.5601, 0.2718], ["O", 0.5342, 0.4125, 0.3052], ["O", 0.0673, 0.1785, 0.0315], ["O", 0.2955, 0.5632, 0.331], ["O", 0.585, 0.2784, 0.099], ["O", 0.8403, 0.2105, 0.5201], ["O", 0.0234, 0.7477, 0.0114], ["O", 0.7719, 0.2348, 0.9311], ["O", 0.0859, 0.3367, 0.227], ["La", 0.6962, 0.0351, 0.1135], ["O", 0.399, 0.8246, 0.8972], ["O", 0.2057, 0.8054, 0.5686], ["O", 0.2072, 0.6696, 0.8882], ["O", 0.745, 0.8322, 0.6457], ["O", 0.9718, 0.1771, 0.7766], ["O", 0.9834, 0.7486, 0.4398], ["O", 0.571, 0.2267, 0.4572], ["Ta", 0.2016, 0.7412, 0.0498], ["Ta", 0.1235, 0.331, 0.0478], ["La", 0.8478, 0.0187, 0.6087], ["La", 0.4171, 0.1392, 0.5848], ["O", 0.4549, 0.949, 0.7004], ["O", 0.7396, 0.4098, 0.4494], ["O", 0.5458, 0.6871, 0.2246], ["Ta", 0.8463, 0.8105, 0.3533], ["O", 0.1085, 0.6063, 0.6771], ["Ta", 0.2197, 0.7132, 0.7135], ["Ta", 0.4813, 0.9536, 0.8686], ["O", 0.1679, 0.8798, 0.7755], ["O", 0.5378, 0.5923, 0.8234], ["O", 0.6173, 0.8251, 0.8312], ["O", 0.2246, 0.1177, 0.7115], ["O", 0.5797, 0.3505, 0.8797], ["O", 0.3461, 0.8393, 0.3194], ["Ta", 0.6956, 0.293, 0.5476], ["La", 0.5411, 0.7452, 0.6403], ["O", 0.3081, 0.3253, 0.5981], ["O", 0.6352, 0.0564, 0.8965], ["O", 0.7494, 0.316, 0.7205], ["La", 0.5516, 0.7097, 0.0083], ["O", 0.7055, 0.5849, 0.662], ["O", 0.7688, 0.4646, 0.8896], ["O", 0.4754, 0.1855, 0.782], ["O", 0.0498, 0.0064, 0.5587], ["O", 0.3852, 0.0671, 0.9566], ["La", 0.4054, 0.4528, 0.4806], ["O", 0.4815, 0.6505, 0.4454], ["O", 0.8833, 0.9624, 0.048], ["O", 0.9711, 0.3772, 0.9612], ["O", 0.5466, 0.9168, 0.0497], ["O", 0.2001, 0.9014, 0.0424], ["O", 0.8945, 0.6858, 0.7737], ["Ta", 0.7006, 0.3807, 0.035], ["O", 0.5014, 0.1061, 0.2228], ["La", 0.1273, 0.2874, 0.6378], ["O", 0.6218, 0.5184, 0.0732], ["Ta", 0.789, 0.8109, 0.8059], ["O", 0.8034, 0.949, 0.4281], ["O", 0.3551, 0.7039, 0.1094], ["O", 0.2093, 0.3448, 0.9068], ["O", 0.7181, 0.1954, 0.2759], ["Ta", 0.4005, 0.6857, 0.299], ["La", 0.1388, 0.8845, 0.3649], ["Ta", 0.6365, 0.1935, 0.8082], ["La", 0.3945, 0.2725, 0.9576], ["O", 0.7799, 0.7529, 0.978], ["La", 0.9097, 0.2975, 0.3439], ["O", 0.1554, 0.7321, 0.2108], ["O", 0.358, 0.2633, 0.3623], ["O", 0.9678, 0.4732, 0.4194], ["O", 0.9628, 0.4164, 0.7235], ["La", 0.6913, 0.5539, 0.2849], ["O", 0.3609, 0.6472, 0.6687], ["Ta", 0.8932, 0.3124, 0.8286], ["O", 0.5684, 0.3969, 0.6307]]}, "run_times": ["r²SCAN and HSE06 on the channel in our DFT code, 2 runs (3 to 12 atoms): 10 to 58 s each on 16 vCPUs (AMD EPYC).", "melt, quench and vibrations of the glass with PET-MAD, 6 runs (96 atoms): 707 to 2,110 s each on 4 vCPUs (AMD EPYC, Intel Xeon).", "r²SCAN relaxation of the glass in our DFT code, 6 runs (96 atoms): 249 to 568 s each on 16 vCPUs (AMD EPYC).", "levels of the glass in our DFT code, once with HSE06 and twice with dielectric-dependent PBE0, 6 runs (96 atoms): 239 to 573 s each on 16 vCPUs (AMD EPYC, Intel Xeon).", "melt and quench of the film with PET-MAD, 16 runs (126 atoms): 955 to 2,095 s each on 4 vCPUs (AMD EPYC, Intel Xeon).", "relaxation of the sheet on the film with PET-MAD and D3, 16 runs (162 atoms): 455 to 770 s each on 4 vCPUs (AMD EPYC).", "r²SCAN+rVV10 relaxation of the stack in our DFT code, 15 runs (162 atoms): 79 to 463 s each on 16 vCPUs (AMD EPYC, Intel Xeon).", "r²SCAN+rVV10 relaxation of the stack in our DFT code, with no result as it stopped with an error, 2 runs: 568 to 605 s each on 16 vCPUs (AMD EPYC)."]}